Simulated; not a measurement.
{"formula": "ScAuSn", "space_group": "P6_3mc", "property": "orbital make-up of the electronic states", "method": {"name": "r²SCAN, with Löwdin's projections of the states", "program": "our DFT code", "known_error": "In our tests on 61 crystals, our DFT code and VASP agreed within 0.05 eV on a centre and 1 point on a share nine times in ten, but another choice of orbitals often changes a share by 10 to 60% of itself, and typically moves a centre by 0.1 eV, or by 0.3 for an early metal's d and 0.7 for a metal's p."}, "notes": ["Our DFT code projects the states on free atoms' orbitals, made orthogonal by Löwdin's method, and our own script averages over energy, so counts and shares are approximate.", "A shell's centre is the mean energy of the middle 80% of its filled states, over all its element's atoms, and its marks are the means around their 10% and 90% points. Its count includes its share of the bonds, so a formally empty shell has one too.", "Energies are from the Fermi level, and states are counted down to −12 eV, or −17 for Sc 3d, Sn 5s and Sn 5p. A shell may have gaps between its marks, so its centre is a mean and needn't be a level. Weight in a distant band can pull a mark far out, and the centre too.", "Densities of states are of both spins, and are converged to about 5%, except beside narrow peaks and in dips. Those at the Fermi level are averaged over about 0.1 eV, so beside a steep edge they take in its tail.", "The rest of the states lies in shells that aren't named, such as most elements' outer s, or in no orbital, as between the atoms. Most metals' empty p shells aren't projected on, so their neighbours' counts and shares take in part of that weight.", "The d shell of Sc is wide enough to take in part of the neighbours' states, so its weight in the filled states and at the Fermi level can be too high.", "These states are calculated without spin–orbit coupling, which would split Au 5d and Sn 5p."], "values": {"filled_shells": {"Sc 3d": {"electrons_per_atom": 1.9, "centre_eV": -2.57, "lower_mark_eV": -6.8, "upper_mark_eV": -0.8}, "Au 5d": {"electrons_per_atom": 9.6, "centre_eV": -5.9, "lower_mark_eV": -6.7, "upper_mark_eV": -4.6}, "Sn 5s": {"electrons_per_atom": 1.5, "centre_eV": -8.47, "lower_mark_eV": -10.1, "upper_mark_eV": -3.8}, "Sn 5p": {"electrons_per_atom": 3.3, "centre_eV": -3.51, "lower_mark_eV": -6.7, "upper_mark_eV": -1.3}}, "states_at_the_fermi_level_per_eV_per_atom": 0.15, "mean_states_per_eV_per_atom_in_ranges_from_the_fermi_level": {"−1.5 to 0 eV": 0.3, "−0.3 to 0 eV": 0.057, "0 to 0.3 eV": 0.43, "0 to 1.5 eV": 1.01}, "shares_at_the_fermi_level_percent": {"Sc 3d": 70, "Sn 5p": 14, "Au 5d": 8, "Sn 5s": 1, "the rest": 8}, "states_at_the_fermi_level_per_eV_per_atom_of_its_element": {"Sc 3d": 0.32, "Au 5d": 0.034, "Sn 5s": 0.003, "Sn 5p": 0.062}}, "structure": {"cell": {"a": 4.543, "c": 7.205}, "sites": [["Sc", "2a", 0, 0, 0], ["Au", "2b", "1/3", "2/3", 0.157], ["Sn", "2b", "1/3", "2/3", 0.7695]], "relaxed_in": "r²SCAN", "starting_structure": "a calculated one from the Open Quantum Materials Database"}, "ground_state": {"method": "r²SCAN", "program": "our DFT code", "energy_above_hull_meV_per_atom": 95, "magnetic_order": "none"}, "notes_on_the_results": {"notes": ["Within 1.5 eV of the Fermi level the density of states, per eV and atom and averaged over about 0.1 eV, is highest (1.59) at +1.30 eV. Within 1.5 eV of the Fermi level it is lowest (0.046) at −0.20 eV.", "The remaining notes are on the crystal's structure and ground state.", "The crystal lies 95 meV per atom above another structure of this formula, a measured one (COD 1510293) in space group F-43m."]}, "run_times": {"this_property": ["Our DFT code, r²SCAN single point with density of states (6 atoms, 405 k-points, 2,601-point k-mesh for the density of states): 78 s on 4 vCPUs (Intel Xeon)."]}}